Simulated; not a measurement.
{"formula": "Rb2KPuF6", "space_group": "P2_1/c", "property": "band gap", "method": {"name": "HSE06, without phonons or spin–orbit coupling", "program": "dft", "known_error": "We have no test on such magnets, and in our tests on four magnetic dioxides of actinides HSE06 missed the measured gap by 0.3 eV on average."}, "notes": ["Spin–orbit coupling, which is left out, splits a partly filled f shell, and may change this gap markedly.", "The remaining notes are on the crystal's structure and ground state.", "A partly filled 5f shell has several states in r²SCAN, and a calculation can end in one that is up to 0.1 eV per atom above the lowest, with another gap and another ranking of the magnetic orders.", "r²SCAN puts the filled 5f levels of plutonium too high and the empty ones too low, so the real gap may be much wider than r²SCAN's, as it was by 1.5 to 2 eV in our tests of three dioxides.", "r²SCAN can choose the wrong magnetic order, or give one to a crystal that really has none."], "caution": "The crystal's structure or ground state is in some doubt; see the notes after the results.", "values": {"band_gap_eV": 3.63, "gap_type": "direct", "valence_top_at": "Γ", "conduction_bottom_at": "Γ", "least_direct_gap_eV": 3.63, "band_gap_with_spin_orbit_eV": null}, "structure": {"cell": {"a": 6.56, "b": 6.774, "c": 11.381, "beta": 124.69}, "sites": [["Rb", "4e", 0.2312, 0.0495, 0.7492], ["K", "2a", 0, 0, 0], ["Pu", "2d", 0.5, 0, 0.5], ["F", "4e", 0.1735, 0.1923, 0.4465], ["F", "4e", 0.2515, 0.7301, 0.4386], ["F", "4e", 0.3733, 0.0509, 0.2664]], "relaxed_in": "r²SCAN", "starting_structure": "a calculated one from the Alexandria database"}, "ground_state": {"method": "r²SCAN", "program": "dft", "energy_above_hull_meV_per_atom": 29, "band_gap_eV": 1.42, "band_gap_with_spin_orbit_eV": 1.24, "magnetic_order": "ferromagnetic", "kind_of_order_is_decided_in_this_method": false}, "notes_on_the_results": {"notes": ["Both edges belong to the majority spin.", "HSE06 with spin–orbit coupling isn't set up here for magnets. The change that the coupling makes in r²SCAN would leave a gap of 3.45 eV, but what it does to this partly filled shell there needn't hold in HSE06.", "The remaining notes are on the crystal's structure and ground state.", "The ground state's moments on plutonium are the spins alone, without the orbital moments that spin–orbit coupling brings. The real moments on plutonium, and their order, may be quite different, or they may vanish.", "The magnetic order is undecided, since the lowest states are too close to rank with confidence.", "A run with spin–orbit coupling can settle in several states, so it was started both afresh and from the saved density of a run without the coupling. The start from the density gives the values with the coupling, since it ended 24 meV per Pu atom below the fresh start, which had a gap of 1.11 eV. These starts can't rule out a still lower state. Each run that read the density was on the DFT code, and its time includes a repeat of the run that saved it."]}, "run_times": {"this_property": ["HSE06 single point with band energies, 2 runs (20 atoms, 24 k-points, bands at 7 k-points, spin-polarised): 11 to 23 min each on 16 vCPUs.", "PBEsol+U single point, 2 runs (20 atoms, 8 k-points, spin-polarised): 31 s to 2.3 min each on 4 vCPUs (Intel Xeon).", "PBEsol+U search for the lowest filling of the orbitals (20 atoms, 8 k-points, spin-polarised, light settings): 5.7 min on 4 vCPUs (Intel Xeon).", "Together these used 9.8 vCPU-hours."]}}